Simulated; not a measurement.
{"formula": "SrLuAgS3", "space_group": "C2/m", "property": "refractive index and optical absorption", "method": {"name": "r²SCAN by independent particles, moved to HSE06's gap, without excitons, local fields, phonons or spin–orbit coupling", "program": "dft", "known_error": "In our tests on 54 crystals with direct gaps over 1.2 eV, it missed the refractive index measured below the gap by 3% on average, while Abbe numbers were about a quarter too high, and absorption near the edge was often only half the measured."}, "notes": ["The onsets share the error of HSE06's gap. In our tests on 80 compounds of Cu or Ag, HSE06 missed the measured gap by 0.35 eV on average, and was usually too narrow.", "Coordinates of k are in the reciprocal axes of the conventional cell.", "The remaining notes are on the crystal's structure and ground state.", "r²SCAN puts Cu's and Ag's filled d levels too high, so such a compound's gap is typically 0.6 to 1.1 eV too narrow, and can close."], "caution": "Some of these results are doubtful; see the notes after them.", "structure": {"cell": {"a": 17.106, "b": 3.919, "c": 8.338, "beta": 103.43}, "sites": [["Ag", "4i", 0.0202, 0, 0.7123], ["Sr", "4i", 0.3659, 0, 0.9293], ["Lu", "4i", 0.3351, 0, 0.4152], ["S", "2a", 0, 0, 0], ["S", "2d", 0, 0.5, 0.5], ["S", "4i", 0.1732, 0, 0.3656], ["S", "4i", 0.1807, 0, 0.8129]], "relaxed_in": "r²SCAN", "starting_structure": "a calculated one from the Open Quantum Materials Database"}, "values": {"refractive_index_at_long_wavelengths": 2.42, "electronic_permittivity": 5.85, "refractive_index_at_589_nm": 2.57, "refractive_index_at_589_nm_by_polarisation": {"nearly perpendicular to the bc plane": 2.53, "at 6° from c": 2.58, "along b": 2.6}, "birefringence_at_long_wavelengths": 0.031, "birefringence_at_589_nm": 0.068, "abbe_number": null, "onset_of_direct_absorption_at_1_per_μm_eV": 2.69, "onset_above_band_gap_eV": 0.88, "onset_of_direct_absorption_at_10_per_μm_eV": 3.71, "direct_absorption_at_589_nm_per_μm": 0.13, "efficiency_of_an_ideal_solar_cell_0.5_μm_thick_by_direct_absorption_percent": 9.7}, "ground_state": {"method": "r²SCAN", "program": "dft", "energy_above_hull_meV_per_atom": 13, "magnetic_order": "none"}, "notes_on_the_results": {"notes": ["Every transition is moved up by 0.62 eV, which makes the least direct gap 1.86 eV, as in HSE06. The band gap in HSE06 is 1.82 eV, and without phonons nothing is absorbed between the two.", "The transition across r²SCAN's least direct gap, at the zone-boundary point k = (1, 0, 0), is forbidden or nearly so: its Kane energy 2|p|²/m is under 0.01 eV. The first transition at that point whose mean Kane energy is 1 eV or more lies 1.12 eV higher.", "Direct absorption that is under 1 per μm, but can still matter in a thick piece, begins at the least direct gap of 1.86 eV.", "Some polarisation reaches 1 per μm at 2.23 eV, and at 3.28 eV all of them do, a spread of 1.05 eV. The first polarisation lies along b and the last at 27° from a, 90° apart.", "Up to 9 eV, the mean ε₂, smoothed by 0.1 eV, has peaks of 6.9 at 4.7 eV, 6.8 at 5.7 eV and 7.8 at 7.8 eV.", "Light of 589 nm lies above the direct gap, so the index there is the real part of a complex one, which we haven't tested and which can change fast with the wavelength. The mean index rises by 0.1205 from 656 to 486 nm, for an Abbe number of 13.1, which doesn't count, since the crystal absorbs at or near those wavelengths.", "Sunlight (AM1.5G) offers 19.2 mA/cm² above the band gap of 1.82 eV, of which a film 500 nm thick on a mirror, with no reflection at its front, absorbs 7.1. With only the radiative loss of a perfect absorber with that gap, a film's efficiency would be 9.7%."]}, "run_times": {"this_property": ["HSE06 single point with band energies (12 atoms, 80 k-points, bands at 1 k-point): 20 s on 16 vCPUs (AMD EPYC).", "r²SCAN single point with independent-particle optics (12 atoms, 80 k-points, 143 bands, k·p interpolation between the k-points): 2.9 min on 4 vCPUs (Intel Xeon).", "r²SCAN single point with independent-particle optics (12 atoms, 80 k-points, 1 k-point for the optics, 38 empty bands): 49 s on 4 vCPUs (Intel Xeon).", "Together these used 20 vCPU-minutes."]}}